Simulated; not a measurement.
{"formula": "Bi", "space_group": "R-3m", "property": "electric field gradients and quadrupole couplings", "method": {"name": "r²SCAN+rVV10", "program": "dft", "known_error": "In our tests on 74 crystals, 83 quadrupole couplings of various elements lay typically 10% from the measured ones, and within 25% four times in five, though small ones can be far off."}, "notes": ["Spin–orbit coupling is left out, which can move the gradients at and beside Bi. In our tests it moved some heavy elements' by next to nothing, and Bi's in Bi₂Se₃ by over half."], "structure": {"cell": {"a": 4.52, "c": 12.04}, "sites": [["Bi", "6c", 0, 0, 0.2337]], "relaxed_in": "r²SCAN+rVV10", "starting_structure": "a measured one from the Crystallography Open Database"}, "values": {"sites": {"Bi": {"Vzz_1e21_V_per_m2": -5.52, "asymmetry": 0.0, "Vzz_axis": "along c", "isotope": "209Bi", "quadrupole_coupling_size_MHz": 56.4, "highest_NQR_line_MHz": 9.39}}}, "measured": ["The measured quadrupole coupling of its Bi atoms is 48.8 MHz, for ²⁰⁹Bi, at 300 K, by nuclear quadrupole resonance, on a polycrystal (quoted by Vianden, in a table of electric field gradients in metals)."], "ground_state": {"method": "r²SCAN+rVV10", "program": "dft", "energy_above_hull_meV_per_atom": 0, "magnetic_order": "none"}, "notes_on_the_results": {"notes": ["The gradients are for atoms at rest. Vzz is the tensor's principal value of largest size. A coupling is the size of eQVzz/h, for the isotope's tabulated quadrupole moment Q (Stone, IAEA, INDC(NDS)-0833, 2021, and for Bi arXiv:2503.19488). The gradients are calculated with harder PAW data than usual.", "By Löwdin's projections, Bi's p orbital along the axis of Vzz holds 1.07 electrons, and the two across it 1.02 each on average. These counts move charge from anions to cations, so they compare only between sites with like neighbours, and to about 0.03 electron. So small an imbalance says little about the gradient."]}, "run_times": {"this_property": ["r²SCAN+rVV10 single point with electric field gradients (2 atoms, 25×25×25 k-mesh, 800 eV cutoff): 14 s on 16 vCPUs (AMD EPYC).", "r²SCAN+rVV10 single point with electric field gradients (2 atoms, 18×18×18 k-mesh, 800 eV cutoff): 21 s on 4 vCPUs (AMD EPYC).", "r²SCAN+rVV10 single point (2 atoms, 15×15×15 k-mesh): 15 s on 4 vCPUs (Intel Xeon).", "Together these used 6.1 vCPU-minutes."]}}